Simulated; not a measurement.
{"formula": "ZnSe", "space_group": "F-43m", "property": "a dopant's or impurity's charge states, levels and formation energy", "of": {"defect": "interstitial Mn"}, "series": ["Guests between the atoms in ZnSe (F-43m)", "Mn between the atoms in different crystals"], "results": {"r²SCAN": {"method": {"name": "r²SCAN supercell at one k-point, searched from several starting structures in PBEsol, corrected for its size, and set against HSE06's band edges, with the energies of the states that are stable or nearly so from a larger supercell of 128 atoms", "program": "VASP 6.6.1 for the supercells and the alignment of the band edges, and our DFT code for the host's permittivities, gap in HSE06 and competing phases, with our own scripts for the search, the relaxations and the size correction", "known_error": "As it's run here, against 10 measured levels of interstitials (all in Si or Ge), this method was 0.08 eV off on average, or 7% of the gap (18% at worst), where guessing mid-gap is 27% off. Any that it didn't find in the gap (2) count as at its edge. That passed our mark. The tests of the method as it's run here weren't blind: the calculation, and our rules for which values count, were refined after results on those cases had been seen, though nothing was fitted to them. Formation energies were checked only for 8 interstitial 3d metals in Si, and were 0.43 eV (16%) from measured ones on average, and mostly too low.", "formation_energies": "They are VASP's, all lowered by 0.03 eV, which is our DFT code's difference from it on single points at a charge of +2, each with its own elements. That is because VASP's PAW files here are lighter."}, "values": {"host_band_gap_in_HSE06_eV": 2.42, "stable_charges": [2, 1, 0], "further_charges_may_be_stable": true, "transition_levels": [{"charges": "+2/+1", "above_valence_band_eV": 1.8, "below_conduction_band_eV": 0.62}, {"charges": "+1/0", "above_valence_band_eV": null, "below_conduction_band_eV": null}], "formation_energy_with_fermi_level_at_valence_band_top_eV": {"+2": -1.02, "+1": 0.78, "0": null}, "formation_energy_with_fermi_level_in_mid_gap_eV": 1.4, "growth_for_these_energies": {"favours_the_defect": "most", "chemical_potentials_from_elements_at_0_K_eV": {"Mn": -0.38}, "in_equilibrium_with": ["solid MnZn₃ from the Materials Project", "solid MnSe from the Materials Project"]}, "unpaired_electrons": {"+2": 5, "+1": 4}, "capture_of_a_carrier": {"charge_before": 1, "captures": "hole", "zero_phonon_line_eV": 1.8, "relaxation_energy_eV": 0.91, "mean_phonon_energy_meV": 19, "huang_rhys_factor": 46.8, "classical_barrier_to_nonradiative_capture_eV": 0.21, "emission_peak_if_radiative_eV": 0.89, "emission_width_at_300_K_eV": 0.52}}, "bader_charges": {"method": "Bader's partition of r²SCAN's density in our DFT code, on VASP's structures and spins, in units of e. They are usually much smaller than formal charges.", "by_the_cell's_charge": {"+2": {"guest": 1.08, "nearest_neighbours": [{"element": "Zn", "count": 6, "mean_charge": 0.83, "in_the_perfect_crystal": 0.84}, {"element": "Se", "count": 4, "mean_charge": -0.89, "in_the_perfect_crystal": -0.84}]}, "+1": {"guest": 0.82, "nearest_neighbours": [{"element": "Zn", "count": 1, "mean_charge": 0.62, "in_the_perfect_crystal": 0.84}, {"element": "Se", "count": 4, "mean_charge": -0.89, "in_the_perfect_crystal": -0.84}]}}}, "second_code": {"method": "Our DFT code repeated the stable states in r²SCAN as single points on VASP's structures and spins, with its own PAW files and its own energies of the elements. It then searched each for a lower electronic state, with the spin free and the atoms held. The structures, the band edges, any change in a larger supercell and any hydrogen-like estimate are taken from the first calculation, so those aren't checked.", "levels_above_valence_band": {"(+2/+1)": {"VASP_eV": 1.8, "dft_eV": 1.8, "difference_as_percent_of_the_gap": 0.1}}, "formation_energy_from_the_elements_in_mid_gap": {"VASP_eV": 1.05, "dft_eV": 1.03, "difference_as_percent": -2.7}, "search_by_charge": {"+2": "It found no state more than 0.05 eV lower.", "+1": "It found no state more than 0.05 eV lower."}}}, "HSE06": {"method": {"name": "HSE06 supercell at one k-point, with the atoms relaxed from where r²SCAN left them after a search in PBEsol, and corrected for its size, with r²SCAN's changes of energy in a larger supercell of 128 atoms", "program": "Our DFT code, after the semilocal runs in VASP 6.6.1, with our own scripts for the search, the relaxations and the size correction", "known_error": "As it's run here, against 9 measured levels of interstitials (all in Si or Ge), this method was 0.13 eV off on average, or 12% of the gap (28% at worst), where guessing mid-gap is 26% off. Any that it didn't find in the gap (2) count as at its edge. That missed our pass mark, since it lacked over a fifth of the levels. It gave no value for 1 more. The tests of the method as it's run here weren't blind: the calculation, and our rules for which values count, were refined after results on those cases had been seen, though nothing was fitted to them."}, "values": {"host_band_gap_eV": 2.42, "stable_charges": [2, 1, 0], "further_charges_may_be_stable": true, "transition_levels": [{"charges": "+2/+1", "above_valence_band_eV": 2.02, "below_conduction_band_eV": 0.4}, {"charges": "+1/0", "above_valence_band_eV": null, "below_conduction_band_eV": null}], "capture_of_a_carrier": {"charge_before": 1, "captures": "hole", "zero_phonon_line_eV": 2.02, "relaxation_energy_eV": 0.97, "mean_phonon_energy_meV": 20, "huang_rhys_factor": 47.5, "classical_barrier_to_nonradiative_capture_eV": 0.29, "emission_peak_if_radiative_eV": 1.05, "emission_width_at_300_K_eV": 0.54}}}, "DD-RSH-CAM": {"method": {"name": "DD-RSH-CAM supercell at one k-point, with the atoms relaxed from where r²SCAN left them after a search in PBEsol, and corrected for its size, with r²SCAN's changes of energy in a larger supercell of 128 atoms", "program": "Our DFT code, after the semilocal runs in VASP 6.6.1, with our own scripts for the search, the relaxations and the size correction", "known_error": "As it's run here, against 9 measured levels of interstitials (all in Si or Ge), this method was 0.23 eV off on average, or 20% of the gap (54% at worst), and mostly too high, where guessing mid-gap is 26% off. Any that it didn't find in the gap (2) count as at its edge. That missed our pass mark, since it lacked over a fifth of the levels. It gave no value for 1 more. The tests of the method as it's run here weren't blind: the calculation, and our rules for which values count, were refined after results on those cases had been seen, though nothing was fitted to them."}, "values": {"host_band_gap_eV": 3.08, "stable_charges": [2, 1, 0], "further_charges_may_be_stable": true, "transition_levels": [{"charges": "+2/+1", "above_valence_band_eV": 2.85, "below_conduction_band_eV": 0.23}, {"charges": "+1/0", "above_valence_band_eV": null, "below_conduction_band_eV": null}]}}}, "formation_energy_from_the_elements_in_mid_gap": {"about": "The guest comes from its element at 0 K, and any atom that it replaces returns to its own, so no compound limits their chemical potentials. The Fermi level is in the middle of HSE06's gap, and each method has its own lowest charge there. The elements have r²SCAN's structures and magnetic orders in each method, but for weak moments and moves worth under 0.05 eV, and any change that r²SCAN found in a larger supercell is added in each. Unless it's noted otherwise, the r²SCAN and rev-vdW-DF2 values are VASP's, shifted by our DFT code's difference from it on single points in r²SCAN. The HSE06 value comes from the same code and supercells as its levels, with no dispersion forces. The rev-vdW-DF2 value comes from single points in VASP on r²SCAN's structures and spins, at each charge within 0.5 eV of the lowest in r²SCAN. HSE06's and rev-vdW-DF2's formation energies haven't been checked against measurements. HSE06's value rests on elemental Mn, and a hybrid is poorly suited to a magnetic metal.", "r²SCAN": {"program": "VASP, shifted towards our DFT code", "charge": 2, "energy_eV": 1.03}, "HSE06": {"program": "our DFT code", "charge": 2, "energy_eV": 0.44, "by_charge_with_fermi_level_at_valence_band_top_eV": {"+2": -1.98, "+1": 0.04}}, "rev-vdW-DF2": {"program": "VASP, shifted towards our DFT code", "charge": 2, "energy_eV": 1.71}, "agreement": {"on_the_sign": "they agree", "spread_eV": 1.27, "spread_as_percent_of_the_mean_size": 120}}, "explaining_quantities": {"about": "These are for the first supercell, and the charges that came out stable, except those whose energy is only an estimate. Each functional relaxes from the last one's structure, and stops once it's predicted to gain under 8 meV more (16 in r²SCAN, after its first step), so distances may be a few hundredths of an Å off its own minimum, or still the last one's. One k-point can split bonds that should be equal, by as much as 6% for a soft centre in a narrow gap, and so a splitting of that size doesn't show a real distortion. A guest's move off its site may be false too. Orbitals are Kohn–Sham ones at the supercell's one k-point, which misses the band edges, and count from that functional's own valence-band top with no correction for the cell's charge, so they aren't transition levels. The nearest atoms needn't all be bonded.", "host_band_edges_on_r²SCAN's_structure_with_the_mean_potentials_aligned": {"r²SCAN": {"valence_band_top_eV": 0.0, "conduction_band_bottom_eV": 1.86}, "HSE06": {"valence_band_top_eV": -0.34, "conduction_band_bottom_eV": 2.08}}, "host_static_permittivity_in_r²SCAN_principal_values": [9.5, 9.5, 9.5], "r²SCAN": {"moments_and_shares": "within VASP's atomic spheres", "by_charge": {"+2": {"nearest_atoms_Å": {"Se": [2.49, 2.49, 2.5, 2.5], "Zn": [2.98, 2.98, 2.98, 2.98, 2.98, 2.99]}, "largest_move_of_a_host_atom_Å": 0.19, "the_cell's_moment_μB": 5, "moment_on_the_guest_μB": 4.24, "highest_filled_orbital": {"eV": -0.11, "percent_on_the_guest": 4}, "lowest_empty_orbital": {"eV": 2.2, "percent_on_the_guest": 77}}, "+1": {"nearest_atoms_Å": {"Zn": [2.42], "Se": [2.44, 2.44, 2.71, 2.71]}, "largest_move_of_a_host_atom_Å": 0.34, "the_cell's_moment_μB": 4, "moment_on_the_guest_μB": 3.79, "highest_filled_orbital": {"eV": 1.41, "percent_on_the_guest": 54}, "lowest_empty_orbital": {"eV": 2.66, "percent_on_the_guest": 56}}}}, "HSE06": {"moments_and_shares": "Hirshfeld's and Voronoi's, in our DFT code", "by_charge": {"+2": {"no_atom_moved_in_this_functional": true, "nearest_atoms_Å": {"Se": [2.49, 2.49, 2.5, 2.5], "Zn": [2.98, 2.98, 2.98, 2.98, 2.98, 2.99]}, "largest_move_of_a_host_atom_Å": 0.19, "the_cell's_moment_μB": 5, "moment_on_the_guest_μB": 4.37, "highest_filled_orbital": {"eV": -0.17, "percent_on_the_guest": 1}, "lowest_empty_orbital": {"eV": 3.18, "percent_on_the_guest": 42}}, "+1": {"nearest_atoms_Å": {"Se": [2.43, 2.43, 2.7, 2.7], "Zn": [2.44]}, "largest_move_of_a_host_atom_Å": 0.34, "the_cell's_moment_μB": 4, "moment_on_the_guest_μB": 3.89, "highest_filled_orbital": {"eV": 1.53, "percent_on_the_guest": 44}, "lowest_empty_orbital": {"eV": 3.44, "percent_on_the_guest": 4}}}}, "DD-RSH-CAM": {"moments_and_shares": "Hirshfeld's and Voronoi's, in our DFT code", "by_charge": {"+2": {"nearest_atoms_Å": {"Se": [2.5, 2.5, 2.5, 2.51], "Zn": [2.99, 3.0, 3.0, 3.0, 3.0, 3.01]}, "largest_move_of_a_host_atom_Å": 0.17, "the_cell's_moment_μB": 5, "moment_on_the_guest_μB": 4.54, "highest_filled_orbital": {"eV": -0.2, "percent_on_the_guest": 1}, "lowest_empty_orbital": {"eV": 3.88, "percent_on_the_guest": 10}}, "+1": {"nearest_atoms_Å": {"Se": [2.47, 2.47, 2.69, 2.68], "Zn": [2.49, 3.06, 3.06, 3.07, 3.07]}, "largest_move_of_a_host_atom_Å": 0.39, "the_cell's_moment_μB": 4, "moment_on_the_guest_μB": 4.28, "highest_filled_orbital": {"eV": 2.24, "percent_on_the_guest": 28}, "lowest_empty_orbital": {"eV": 4.05, "percent_on_the_guest": 6}}}}}, "structure": {"host": {"relaxed_in": "r²SCAN", "relaxed_by": "our DFT code", "cell": {"a": 5.667}, "sites": [["Zn", "4a", 0, 0, 0], ["Se", "4c", 0.25, 0.25, 0.25]], "starting_structure": "a measured one from the Crystallography Open Database"}, "defect_in_r²SCAN": {"supercell_vectors_Å": [[-8.5, 0.0, 8.5], [0.0, 8.5, 8.5], [-8.5, 8.5, 0.0]], "the_16_nearest_atoms_from_the_guest_by_charge_Å": {"+2": [["Se", -1.44, 1.43, 1.44], ["Se", 1.44, 1.43, -1.44], ["Se", -1.44, -1.45, -1.44], ["Se", 1.44, -1.45, 1.44], ["Zn", 0.0, -2.98, 0.0], ["Zn", 2.98, 0.0, -0.01], ["Zn", -0.01, 0.0, 2.98], ["Zn", 0.0, 0.0, -2.98], ["Zn", -2.98, 0.0, 0.0], ["Zn", 0.0, 2.99, 0.0], ["Se", 1.44, 4.26, 1.44], ["Se", -1.44, 4.26, -1.44], ["Se", -4.27, 1.43, -1.44], ["Se", 4.27, 1.43, 1.44], ["Se", -1.44, 1.43, -4.27], ["Se", 1.44, 1.43, 4.27]], "+1": [["Zn", 0.01, -2.42, 0.01], ["Se", -1.63, -0.8, -1.64], ["Se", 1.63, -0.8, 1.63], ["Se", 1.41, 1.84, -1.39], ["Se", -1.4, 1.84, 1.41], ["Zn", -2.98, 0.54, -0.05], ["Zn", -0.04, 0.53, -2.99], ["Zn", 0.05, 0.53, 2.99], ["Zn", 2.99, 0.53, 0.05], ["Zn", 0.0, 3.36, 0.0], ["Se", 1.42, -3.76, -1.42], ["Se", -1.42, -3.76, 1.42], ["Se", -4.25, -0.94, 1.4], ["Se", 1.41, -0.94, -4.26], ["Se", -1.4, -0.94, 4.27], ["Se", 4.27, -0.95, -1.4]]}}}, "notes": {"on all the methods": ["Charges from +3 to −1 were calculated, in a supercell of 54 atoms whose images lie 12.0 Å apart. There, at one mean-value k-point, away from Γ, VASP relaxed 121 defect structures with PBEsol, and then, with r²SCAN, the best at each charge that the defect held. A relaxation stops, often at its first step in the second functional, once it is predicted to gain under 4 meV more in the first or 8 meV in the second (16 after its first step), and that gain is counted. One that runs out of steps may have up to 50 meV left. The size correction (after Kumagai and Oba) uses a static permittivity of 9.5. Of the structures in PBEsol, 72 began from random places, at charges of +2, +1 and 0. An earlier best structure at each such charge was also relaxed further in PBEsol, towards a tolerance of 0.2 meV. Where PBEsol left other forms near the best there, the lowest few were relaxed in r²SCAN too. Last, five in PBEsol began from the best structure of a nearby charge. That stage, with its finds carried to nearby charges, lowered the first supercell's own state by 0.21 eV at +1 and 0.13 eV at 0.", "Only its likeliest places and some random ones were calculated, so a lower one may have been missed.", "A guest that takes a host atom's site, and leaves that atom between the others, can count as this defect too, but the search often misses such forms. The values aren't compared with those of the two as separate defects, which may cost less.", "Only the nearest neighbours are listed, so longer bonds may be left out.", "Every value leaves out spin–orbit coupling, which in r²SCAN narrows the host's gap by 0.12 eV (7%).", "The host was relaxed with its symmetry kept. On a coarser k-mesh that both codes took, VASP's gap with the supercell's PAW files differs from our DFT code's in HSE06 by −0.020 eV (−0.8%), and in DD-RSH-CAM by −0.033 eV (−1.1%).", "DD-RSH-CAM's share of exact exchange comes from the electronic permittivity in r²SCAN, and wasn't made self-consistent. Fitted to the screening in the random-phase approximation on r²SCAN's bands, its inverse range is 1.23 Å⁻¹.", "The search can still miss a lower structure. In 91 settled defects of a random sample, twelve further random starting structures at each charge that they held lowered the least energy at some Fermi level by over 0.1 eV in 11, in r²SCAN's first supercell. The median of those falls was 0.4 eV (17% of the gap), and the largest 1.9 eV. Counting unstable charges too, 27 of 424 states fell by over 0.1 eV. This record's search had one more round than was tested there, and how often that still misses a structure wasn't measured.", "At a charge of +1 and 0, the search's last stage replaced its earlier state, for a gain of under 0.5 eV. That earlier state could still be the lower in a larger supercell or a hybrid.", "To scale any error here, 0.1 eV is 4.1% of this crystal's gap in HSE06. The tests and other runs of ours that the methods' notes cite mostly used earlier builds of the programs."], "on r²SCAN": ["Aligned by the mean electrostatic potential, HSE06's valence-band top lies 0.34 eV below r²SCAN's, and its conduction-band bottom 0.22 eV above r²SCAN's, whose gap is 1.86 eV with the supercell's settings. Unless it is said below, a deep level stays put while those edges move, so its depth changes by that edge's shift.", "With r²SCAN, VASP also relaxed the states that are stable or nearly so in a larger supercell, of 128 atoms whose images lie 16.0 Å apart, and corrected them likewise. That changed their energies by −0.04 eV at +2, −0.01 eV at +1 and −0.01 eV at 0. The results include those changes, while the structures and the relaxation that follows a capture are the first cell's. Any other charge takes the change of the nearest one that was repeated. Counting from the valence-band top, the first cell alone gave (+2/+1) at 1.77 eV; (+1/0) not settled.", "The level (+1/0) isn't given: a further electron may well be held like the one before it, but this method can't show how deeply. It isn't known whether the defect can turn negative.", "At a charge of +2, with five unpaired electrons and 93% of the atoms' spin on one Mn, it has 4 Se at 2.50 Å and 6 Zn at 2.98 Å. At a charge of +1, with four unpaired electrons and 94% of the atoms' spin on one Mn, it has 1 Zn at 2.42 Å and 4 Se at 2.44 to 2.71 Å.", "From its element at 0 K, whatever else that would form, it costs 0.38 eV less.", "At a charge of +1 the defect can capture a hole from the valence-band top, which frees 1.80 eV. The atoms then move, by 6.2 amu^½ Å in mass-weighted distance, and give 0.91 eV to phonons, so the emission peaks at 0.89 eV. Of that relaxation, 0.17 eV is the correction for the cell's size, mostly for the ions' polarisation beyond it. The motion and its forces are only those within the cell. By the forces that set off that motion, the phonons' mean energy is 19 meV, and so the Huang–Rhys factor is 47. That makes the band 0.31 eV wide at half its height in the cold, and 0.52 eV at 300 K. The two states' parabolas cross 0.21 eV up, which is the classical barrier to capture without light. Any error in HSE06's gap passes into these energies. Stiff modes rule the phonons' mean energy, so the Huang–Rhys factor is a lower bound. This isn't the light of a transition within Mn's own d or f shells, which wasn't calculated. In our tests of an earlier version of this method in GaN, emission peaks were 0.15 to 0.9 eV too low, or 4 to 26% of its gap.", "Where Mn has a partly filled d or f shell, its levels are less sure, since r²SCAN misplaces such a shell.", "These further numbers aren't settled. By r²SCAN's own states, at +3, +2, +1, 0 and −1, (+1/0) lies 0.28 eV inside the conduction band.", "These numbers aren't settled, and are only for information. With the Fermi level at the valence-band top, the formation energy came out at 3.18 eV or less at a charge of 0. A bound isn't a run's energy, but that of the next charge with a weakly bound carrier added.", "With the Fermi level at the valence-band top, the formation energy is 7.06 eV at a charge of −1. By these runs that charge is never stable, and in a larger cell the defect may not keep it.", "No formation energy is given at a charge of +3, where the spin that lay lowest in PBEsol had some of its charge in a band, so that the one that was kept may be an excited state.", "With the Fermi level less than 0.51 eV above the valence-band top its energy is below zero, so it would form until it had pushed the Fermi level back.", "HSE06 often makes so wide a gap too narrow, by a few tenths of an eV or, in the widest, by over 2 eV, so levels may lie further from one edge or both than is given, and one just inside the true gap may be missed. The edges' error also passes into the formation energies of charged states, and of those with a shallow or localised carrier.", "The chemical potentials rest on energies at 0 K in r²SCAN, by our DFT code, of the elements, the host and any competing phases, each relaxed within its symmetry and searched for lower magnetic states in small cells. Those phases were picked from lists of known and predicted crystals by earlier calculations and learned potentials' estimates, so one may have been missed. Unmeasured cells that seem to be only the host with a little of the guest weren't counted."], "on HSE06": ["Our DFT code then relaxed the perfect cell and six of the defect's structures in HSE06, on the same lattice. The perfect cell's atoms hardly moved. The valence-band top is the perfect cell's highest level, moved by HSE06's step from its k-point to the true top, and the gap of 2.4 eV is HSE06's by our DFT code.", "At each structure's end our DFT code searched for a lower electronic state, with the net spin free. The atoms were held in that search, so it can miss a state that is lower only once they have moved. For the states that count it found none more than 0.03 eV lower.", "With r²SCAN, VASP also relaxed the states that are stable or nearly so in a larger supercell, of 128 atoms whose images lie 16.0 Å apart, and corrected them likewise. That changed their energies by −0.04 eV at +2, −0.01 eV at +1 and −0.01 eV at 0. HSE06 wasn't run in that cell, and its energies at those charges are given the same changes. Any other charge takes the change of the nearest one that was repeated.", "As the Fermi level rises through the gap, the defect's charge goes from +2 to +1, then 0. (+2/+1) lies 2.02 eV above the valence-band top and 0.40 eV below the conduction-band bottom. (+1/0) isn't settled: at a charge of 0, a further electron may well be held like the one before it, but this method can't show by how much. It isn't known whether the defect can turn negative.", "Counting from the valence-band top, the study from r²SCAN's energies, in the same gap, has (+2/+1) at 1.80 eV; (+1/0) not settled.", "At a charge of +2, with five unpaired electrons and 88% of the atoms' spin on one Mn, it has 4 Se at 2.50 Å and 6 Zn at 2.98 Å. At a charge of +1, with four unpaired electrons and 91% of the atoms' spin on one Mn, it has 4 Se at 2.43 to 2.70 Å and 1 Zn at 2.44 Å.", "In HSE06 some of the charge is in a band at a charge of +3, so that state is left out.", "The defect's own relaxation in HSE06 gained 0.00 eV at +2, 0.00 eV at +1, 0.01 eV at 0 and 0.01 eV at −1.", "At a charge of +1 the defect can capture a hole from the valence-band top, which frees 2.02 eV. The atoms then move, by 6.1 amu^½ Å in mass-weighted distance, and give 0.97 eV to phonons, so the emission peaks at 1.05 eV. Of that relaxation, 0.17 eV is the correction for the cell's size, mostly for the ions' polarisation beyond it. The motion and its forces are only those within the cell. By the forces that set off that motion, the phonons' mean energy is 20 meV, and so the Huang–Rhys factor is 48. That makes the band 0.33 eV wide at half its height in the cold, and 0.54 eV at 300 K. The two states' parabolas cross 0.29 eV up, which is the classical barrier to capture without light. Any error in HSE06's gap passes into these energies. Stiff modes rule the phonons' mean energy, so the Huang–Rhys factor is a lower bound. This isn't the light of a transition within Mn's own d or f shells, which wasn't calculated. This hybrid's light, as it's calculated here, wasn't checked against measurement.", "Where Mn has a partly filled d or f shell, its levels are less sure, since its starting structures and spins come from semilocal functionals, and a hybrid too can misplace such a shell.", "These further numbers aren't settled. By HSE06's own states, at +3, +2, +1, 0 and −1, (+1/0) lies 0.62 eV inside the conduction band.", "HSE06 often makes so wide a gap too narrow, by a few tenths of an eV or, in the widest, by over 2 eV, so levels may lie further from one edge or both than is given, and one just inside the true gap may be missed."], "on DD-RSH-CAM": ["Our DFT code then relaxed the perfect cell and six of the defect's structures in DD-RSH-CAM, on the same lattice. The perfect cell's atoms hardly moved. The valence-band top is the perfect cell's highest level, moved by DD-RSH-CAM's step from its k-point to the true top, and the gap of 3.1 eV is DD-RSH-CAM's by our DFT code. DD-RSH-CAM's share of exact exchange falls from 100% at short range to 16% at long range, which is the inverse of the crystal's electronic permittivity, and is half way between at 0.4 Å.", "At each structure's end our DFT code searched for a lower electronic state, with the net spin free. The atoms were held in that search, so it can miss a state that is lower only once they have moved. For the states that count it found none more than 0.03 eV lower.", "With r²SCAN, VASP also relaxed the states that are stable or nearly so in a larger supercell, of 128 atoms whose images lie 16.0 Å apart, and corrected them likewise. That changed their energies by −0.04 eV at +2, −0.01 eV at +1 and −0.01 eV at 0. DD-RSH-CAM wasn't run in that cell, and its energies at those charges are given the same changes. Any other charge takes the change of the nearest one that was repeated.", "It isn't known whether the defect can turn negative.", "Counting from the valence-band top, the study from r²SCAN's energies, in HSE06's gap of 2.4 eV, has (+2/+1) at 1.80 eV; (+1/0) not settled. That puts (+2/+1) 0.62 eV below HSE06's conduction-band bottom.", "At a charge of +2, with five unpaired electrons and 91% of the atoms' spin on one Mn, it has 4 Se at 2.50 Å and 6 Zn at 3.00 Å. At a charge of +1, with four unpaired electrons and 89% of the atoms' spin on one Mn, it has 4 Se at 2.47 to 2.69 Å and 1 Zn at 2.49 Å.", "In DD-RSH-CAM some of the charge is in a band at a charge of +3, so that state is left out.", "The defect's own relaxation in DD-RSH-CAM gained 0.01 eV at +2, 0.04 eV at +1, 0.22 eV at 0 and 0.13 eV at −1.", "Of that relaxation, 0.15 eV is the correction for the cell's size, mostly for the ions' polarisation beyond it. The motion and its forces are only those within the cell. By the forces that set off that motion, the phonons' mean energy is 20 meV, and so the Huang–Rhys factor is 52. That makes the band 0.33 eV wide at half its height in the cold, and 0.55 eV at 300 K. The two states' parabolas cross 0.83 eV up, which is the classical barrier to capture without light. Any error in DD-RSH-CAM's gap passes into these energies. Stiff modes rule the phonons' mean energy, so the Huang–Rhys factor is a lower bound. This isn't the light of a transition within Mn's own d or f shells, which wasn't calculated. This hybrid's light, as it's calculated here, wasn't checked against measurement.", "Where Mn has a partly filled d or f shell, its levels are less sure, since its starting structures and spins come from semilocal functionals, and a hybrid too can misplace such a shell.", "These further numbers aren't settled. By DD-RSH-CAM's own states, at +3, +2, +1, 0 and −1, (+1/0) lies 0.58 eV inside the conduction band."]}, "run_times": ["HSE06 single point, with a search for lower states, in our DFT code (54 atoms): 14 s on one H200.", "HSE06 relaxation, with a search for lower states, in our DFT code (54 atoms): 19 s on one H200.", "HSE06 band edges of the host in our DFT code (2 atoms): 6 s on 16 vCPUs (AMD EPYC).", "HSE06 relaxation, with a search for lower states, in our DFT code, 7 runs (55 atoms): 347 to 1,147 s each on 8 vCPUs (AMD EPYC, Intel Xeon).", "DD-RSH-CAM single point, with a search for lower states, in our DFT code (54 atoms): 23 s on one H100.", "DD-RSH-CAM relaxation, with a search for lower states, in our DFT code (54 atoms): 20 s on one H100.", "DD-RSH-CAM band edges of the host in our DFT code (2 atoms): 9 s on 16 vCPUs (AMD EPYC).", "DD-RSH-CAM relaxation, with a search for lower states, in our DFT code, 7 runs (55 atoms): 613 to 2,678 s each on 8 vCPUs (AMD EPYC, Intel Xeon).", "HSE06 single point, with a search for lower states, in our DFT code (55 atoms): 612 s on 8 vCPUs (Intel Xeon).", "DD-RSH-CAM single point, with a search for lower states, in our DFT code (55 atoms): 741 s on 8 vCPUs (Intel Xeon).", "HSE06 single point of a reference in our DFT code (29 atoms): 716 s on 8 vCPUs (AMD EPYC).", "r²SCAN single point, with a search for lower states, in our DFT code, 3 runs (54 to 55 atoms): 41 to 299 s each on 8 vCPUs (AMD EPYC, Intel Xeon).", "r²SCAN single point of a reference in our DFT code (29 atoms): 75 s on 8 vCPUs (AMD EPYC)."]}